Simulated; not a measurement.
{"formula": "RbNa2Au3As2", "space_group": "R-3m", "property": "orbital make-up of the electronic states", "method": {"name": "r²SCAN+rVV10, with Löwdin's projections of the states", "program": "our DFT code", "known_error": "In our tests on 61 crystals, our DFT code and VASP agreed within 0.05 eV on a centre and 1 point on a share nine times in ten, but another choice of orbitals often changes a share by 10 to 60% of itself, and typically moves a centre by 0.1 eV, or by 0.3 for an early metal's d and 0.7 for a metal's p."}, "notes": ["Our DFT code projects the states on free atoms' orbitals, made orthogonal by Löwdin's method, and our own script averages over energy, so counts and shares are approximate.", "A shell's centre is the mean energy of the middle 80% of its filled states, over all its element's atoms, and its marks are the means around their 10% and 90% points. Its count includes its share of the bonds, so a formally empty shell has one too.", "Energies are from the valence-band top, and states are counted down to −12 eV, or −17 for Rb 4p, As 4s and As 4p. A shell may have gaps between its marks, so its centre is a mean and needn't be a level. Weight in a distant band can pull a mark far out, and the centre too.", "The shares of the highest filled and the lowest empty state are means over any states that are degenerate with them. Those within 0.3 eV can differ, since a flatter band nearby can outweigh that state.", "These states are calculated without spin–orbit coupling, which would split Au 5d and Rb 4p, and could mix or swap the make-up of the band edges.", "The remaining notes are on the crystal's structure and ground state.", "The ground state's two gaps alone don't show whether spin–orbit coupling has inverted the bands.", "With spin–orbit coupling a gap in r²SCAN+rVV10 is usually too narrow, unless the bands are inverted, so it needn't be nearer the real one than the gap without."], "caution": "Some of these results are doubtful; see the notes after them.", "values": {"filled_shells": {"Rb 4p": {"electrons_per_atom": 6.0, "centre_eV": -12.0, "lower_mark_eV": -12.2, "upper_mark_eV": -11.6}, "Au 5d": {"electrons_per_atom": 9.7, "centre_eV": -4.53, "lower_mark_eV": -6.0, "upper_mark_eV": -2.9}, "As 4s": {"electrons_per_atom": 1.8, "centre_eV": -10.82, "lower_mark_eV": -12.3, "upper_mark_eV": -5.2}, "As 4p": {"electrons_per_atom": 4.2, "centre_eV": -2.68, "lower_mark_eV": -5.8, "upper_mark_eV": -0.9}}, "shares_within_0.3_eV_of_the_valence_band_top_percent": {"As 4p": 41, "Au 5d": 36, "the rest": 23}, "shares_within_0.3_eV_of_the_conduction_band_bottom_percent": {"As 4p": 8, "Au 5d": 4, "As 4s": 1, "the rest": 88}, "shares_of_the_highest_filled_state_percent": {"As 4p": 41, "Au 5d": 38, "the rest": 21}, "shares_of_the_lowest_empty_state_percent": {"Au 5d": 3, "As 4p": 3, "the rest": 94}}, "structure": {"cell": {"a": 5.815, "c": 19.708}, "sites": [["Rb", "3a", 0, 0, 0], ["Na", "6c", 0, 0, 0.417], ["Au", "9d", 0.5, 0, 0.5], ["As", "6c", 0, 0, 0.2623]], "relaxed_in": "r²SCAN+rVV10", "starting_structure": "a calculated one, made by putting other elements into a structure from the Materials Project or the Crystallography Open Database and relaxing it with the learned potential PET-OMat"}, "ground_state": {"method": "r²SCAN+rVV10", "program": "our DFT code", "energy_above_hull_meV_per_atom": 0, "magnetic_order": "none"}, "notes_on_the_results": {"notes": ["The highest energy at which Rb 4p holds most of the states is −11.72 eV, with no empty range between that and the next filled states.", "The rest of the states lies in shells that aren't named, such as most elements' outer s, or in no orbital, as between the atoms. At the conduction-band bottom it is so large that the named shells are a poor description. Most metals' empty p shells aren't projected on, so their neighbours' counts and shares take in part of that weight.", "The remaining notes are on the crystal's structure and ground state.", "In r²SCAN+rVV10, a gap as narrow as this crystal's is often half the real one, or less."]}, "run_times": {"this_property": ["Our DFT code, r²SCAN+rVV10 single point with density of states (8 atoms, 6×6×6 k-mesh, 12×12×12 k-mesh for the density of states): 12 s on 16 vCPUs (AMD EPYC)."]}}